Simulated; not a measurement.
{"property": "core-level binding energies and their shifts (XPS)", "surface": "bare Si₀.₅Ge₀.₅(100), with buckled dimers (p(2×2))", "species": "aniline (aniline), adsorbed whole. Its N is bonded to 1 Si of the surface.", "structure_from": "r²SCAN+rVV10 in our DFT code relaxed it, after a search with a learned potential. It's the lowest structure found in which the adsorbate stays whole, and its reactions, which may lead lower, weren't searched for. In that functional it lies at -1.60 eV from the clean slab and the free adsorbate.", "series": ["Core levels after adsorption of aniline on the bare (100) faces of group IV, changing the crystal", "Core levels after adsorption of aniline on Si₀.₅Ge₀.₅(100), changing how the surface is ended"], "slab": "The slab was cut from the bulk crystal, with 7 atomic layers and an H-capped back. The lowest 2 layers and their H are held. Here its cell has 28 Si, 28 Ge, 23 H, N and 6 C in all, on 1.22 nm², which makes 0.82 of the added species per nm². The alloy is one random arrangement, with each layer half Ge and every dimer Si–Ge, whereas Ge gathers at a real face.", "definition": "A binding energy is the energy that takes one electron out of that atom's core shell, with the other electrons relaxed and the nuclei held, as in the main line of an X-ray photoelectron spectrum (XPS). It counts from the clean face's vacuum level, with the substrate's own lines held where they are on the clean face, as spectra are aligned in practice. A measured spectrum counts from the sample's Fermi level, and so lies several eV lower, so it's the distances between the lines here, the substrate's included, that compare with one. A shift is this line less the other, so that a positive one is a higher binding energy. Its initial-state part is the change in the depth of the shell's Kohn–Sham level without a hole, and its final-state part is the rest, which is negative where the hole is better screened. Satellites, multiplets and vibrations are left out.", "method": "Plane-wave PAW DFT in VASP 6.6.1, in r²SCAN, HSE06 and PBEsol, all on that one structure, with a cutoff of 450 eV, real-space projectors, Gaussian smearing of 0.05 eV, a shifted 2×2 mesh, and the Coulomb kernel cut off across the vacuum. The PAW files are Si_GW, Ge_d, H, N_GW and C. Each energy is the difference of two self-consistent total energies, with and without the hole (ΔSCF). The hole is spherical and has no spin, and the rest of the core is frozen. The runs have no spin. The electron leaves the slab. Our own classical correction turns the thin slab, with a hole in every cell, into a thick solid with one hole. It treats the hole as a charge in a layered dielectric (after Komsa and Pasquarello, Phys. Rev. Lett. 110, 095505, 2013), whose permittivity is the slab's own answer to a field in r²SCAN. With a hole the bands' fillings are held, with few or no empty bands, so VASP's warnings of too few bands and of their order are expected. The energy is minimised until a step gains under 3 meV, or for at most 16 steps (twice, if those still gain over 30), in PBEsol from the ground state's orbitals, and then in each other functional from the last one's. That aims at the state which grows out of the ground state, though where the hole pulls an empty level down, electrons can drift into it. Ge's 3d shell is in the valence, so a hole in its 3p shell stands in for one in 3d. HSE06 took one point of that mesh, plus r²SCAN's change from there to the whole mesh. Charges are Bader's, from critic2, and count the hole's own. They're only a rough guide to a shift, since a hole makes its atom's basin swell, and the border between two atoms of one element moves easily. So a species' gain of Bader electrons overstates what the hole draws from the slab, most of all where its atom is bonded to the surface. A bond here is a distance within about 0.4 Å of the sum of two covalent radii.", "scale": "The calculation gives only differences, so each functional is made to match one measured line of each element, which no shift depends on: N 1s at 405.52 eV in NH3 gas (as given by Jana and Herbert, 2023); C 1s at 290.84 eV in CH4 gas (as given by Wang and Chong, 2025); Si 2p3/2 at 107.1 eV in SiH4 gas (our estimate from the 107.3 eV that Ozaki et al., 2016 give for Si 2p, which we take for the doublet's centre); Ge 3d5/2 at 36.85 eV in GeH4 gas (our estimate from the unresolved doublet's 36.9 eV in Perry and Jolly, 1973, on a later calibration).", "known_errors": "Our lab check was on bare and ended faces of Si, Ge, diamond and SiC, small organic molecules on Si and Ge, and bare III–V faces. r²SCAN missed 31 measured shifts between two lines of one element in one sample by 0.12 eV on average, or 25% of their mean size (HSE06 by 0.12 eV and PBEsol by 0.14 eV), and by 0.6 at most, and had the right sign in 24 of the 25 of 0.2 eV or more. It missed 6 distances between lines of unlike elements by 0.17 eV on average, or 0.06% (HSE06 by 0.16 eV and PBEsol by 0.24 eV), and by 0.3 at most. In a change of those from one species or surface to another it missed by 0.23 eV, or 25% of the changes' mean size. That met our own marks. On the molecules by which we chose the PAW files, r²SCAN's shifts differed on average from those of all-electron PySCF, whose whole core relaxes, by 0.04 eV for N (1%; 8 molecules; 0.02 eV in the final-state part alone), 0.05 eV for C (1%; 10 molecules; 0.03 eV in the final-state part alone), 0.18 eV for Si (7%; 6 molecules; 0.11 eV in the final-state part alone) and 0.04 eV for Ge (1%; 5 molecules; 0.10 eV in the final-state part alone). In tests on a few insulators and semiconductors, a line moved by 0.03 eV on average and 0.16 at most with the holes twice as far apart, at the same coverage (21 holes, in PBEsol); by 0.03 eV on average and 0.10 at most with a thicker slab (9 holes, in PBEsol); by 0.01 eV on average and 0.08 at most with a finer k-mesh (15 holes, in PBEsol); by 0.03 eV on average and 0.13 at most with a cutoff of 600 eV and exact projectors (9 holes, in r²SCAN). Between our thin slabs of one compound, the distance of the substrate's own lines from each other varies by up to about 0.4 eV (0.7 in SrTiO₃). No shift of a surface species from a free molecule was checked against measurements, and such a one also has the error of the face's vacuum level. The lines are for this coverage, and include the field of the species in the other cells. In three PBEsol tests outside metals, a quarter of the coverage moved a line by 0.14 to 0.37 eV, or 14 to 27% of the species' change to the vacuum level. A line also depends on its structure: bonds 0.02 Å shorter moved one molecule's Hf 4f by 0.22 eV.", "substrate": {"about": "Its own lines are of a hole on one atom near the clean slab's middle, which is only 4 Å under its outermost atoms, moved by their initial-state shifts to the mean of that element's atoms there.", "binding_energy_eV": {"Si 2p3/2": {"r²SCAN": 104.21, "HSE06": 104.23, "PBEsol": 104.29}, "Ge 3d5/2": {"r²SCAN": 33.92, "HSE06": 33.94, "PBEsol": 33.93}}, "standard_deviation_of_those_atoms'_levels_in_r²SCAN_eV": {"Si": 0.13, "Ge": 0.08}, "electronic_permittivity_in_the_slab's_middle_in_r²SCAN": 14.2, "change_of_the_vacuum_level_from_the_clean_face's_in_r²SCAN_eV": -0.96}, "lines": [{"line": "N 1s", "atom": "N1", "which_is": "N in aniline, bonded to 2 H and C, and to Si of the surface", "atoms_like_it_with_itself": 1, "bond_lengths_ang": {"H": [1.02, 1.02], "C": [1.46], "surface Si": [1.98]}, "height_over_the_clean_face's_outermost_heavy_atom_ang": 1.1, "binding_energy_eV": {"r²SCAN": 406.35, "HSE06": 406.38, "PBEsol": 406.21}, "shifts": [{"from": "free aniline's N bonded to 2 H and C", "eV": {"r²SCAN": 1.07, "HSE06": 1.1, "PBEsol": 0.9}, "initial-state_part_in_r²SCAN_eV": 3.35, "final-state_part_in_r²SCAN_eV": -2.28}], "in_r²SCAN": {"bader_charge_without_and_with_the_hole_e": [-1.41, -1.37], "species'_gain_of_bader_electrons_with_the_hole": 0.23, "correction_for_the_hole's_images_already_included_eV": 2.63}}, {"line": "C 1s", "atom": "C2", "which_is": "C in aniline, bonded to 2 C and N", "atoms_like_it_with_itself": 1, "bond_lengths_ang": {"C": [1.39, 1.39], "N": [1.46]}, "height_over_the_clean_face's_outermost_heavy_atom_ang": 2.0, "doubt": "Its energy was slow to settle, probably as electrons drifted into a level that the hole pulls down. So every functional's value may include some or all of that transfer, and a measured line may be split, or lie higher. ", "binding_energy_eV": {"r²SCAN": 291.34, "HSE06": 291.39, "PBEsol": 291.31}, "shifts": [{"from": "free aniline's C bonded to N and 2 C", "eV": {"r²SCAN": 0.0, "HSE06": -0.02, "PBEsol": -0.09}, "initial-state_part_in_r²SCAN_eV": 1.73, "final-state_part_in_r²SCAN_eV": -1.73}], "in_r²SCAN": {"bader_charge_without_and_with_the_hole_e": [0.1, -0.9], "species'_gain_of_bader_electrons_with_the_hole": 0.21, "correction_for_the_hole's_images_already_included_eV": 2.91}}, {"line": "C 1s", "atom": "C3", "which_is": "C in aniline, bonded to H and 2 C", "atoms_like_it_with_itself": 5, "bond_lengths_ang": {"H": [1.08], "C": [1.39, 1.39]}, "height_over_the_clean_face's_outermost_heavy_atom_ang": 3.6, "doubt": "Its energy was slow to settle, probably as electrons drifted into a level that the hole pulls down. So every functional's value may include some or all of that transfer, and a measured line may be split, or lie higher. ", "binding_energy_eV": {"r²SCAN": 290.07, "HSE06": 290.13, "PBEsol": 290.08}, "shifts": [{"from": "free aniline's C bonded to H and 2 C (the one at 290.08 eV in r²SCAN, 1.39 and 1.39 Å from its heavy neighbours)", "eV": {"r²SCAN": 0.0, "HSE06": -0.02, "PBEsol": -0.05}, "initial-state_part_in_r²SCAN_eV": 1.56, "final-state_part_in_r²SCAN_eV": -1.56}], "in_r²SCAN": {"bader_charge_without_and_with_the_hole_e": [0.02, -1.22], "species'_gain_of_bader_electrons_with_the_hole": 0.26, "range_of_the_like_atoms'_initial-state_shifts_from_this_one_eV": [-0.13, 0.06], "correction_for_the_hole's_images_already_included_eV": 3.0}}, {"line": "Si 2p3/2", "atom": "Si4", "which_is": "surface Si bonded to Si and 2 Ge, and to N of the species", "atoms_like_it_with_itself": 1, "bond_lengths_ang": {"Si": [2.34], "Ge": [2.4, 2.51], "species N": [1.98]}, "height_over_the_clean_face's_outermost_heavy_atom_ang": -0.6, "binding_energy_eV": {"r²SCAN": 104.84, "HSE06": 104.89, "PBEsol": 104.87}, "shifts": [{"from": "the substrate's own line", "eV": {"r²SCAN": 0.63, "HSE06": 0.67, "PBEsol": 0.58}, "initial-state_part_in_r²SCAN_eV": 0.5, "final-state_part_in_r²SCAN_eV": 0.13}], "in_r²SCAN": {"bader_charge_without_and_with_the_hole_e": [0.4, -0.28], "correction_for_the_hole's_images_already_included_eV": 2.37}}], "agreement_of_the_functionals": {"shifts_whose_sign_they_agree_on": 2, "shifts_whose_sign_they_disagree_on": 0, "other_shifts_within_0.1_eV_of_zero_in_one_or_more": 2, "their_mean_span": "0.11 eV, or 25% of the shifts' mean size"}, "clean_face's_top_atoms'_binding_energies_in_r²SCAN_eV": ["Si bonded to 3 Ge, 0.9 Å deep: 104.36", "Si bonded to Si and 2 Ge, 0.9 Å deep: 104.31", "Si bonded to 2 Si and Ge, 0.9 Å deep: 104.28", "Si bonded to Si and 3 Ge, 1.6 Å deep: 104.17"], "structure": {"about": "In Å, with z along the outward normal. The atoms with lines are numbered, and the rest of the species and the slab's nearest atoms follow.", "cell_ang": [[11.067, 0.0, 0.0], [0.0, 11.067, 0.0], [0.0, 0.0, 24.0]], "atoms": ["N1 0.00 0.00 0.00", "C2 0.76 0.78 0.96", "C3 0.87 2.53 2.59", "Si4 -0.53 0.90 -1.68", "C 0.12 1.75 1.71", "C 2.24 2.33 2.70", "C 2.87 1.36 1.93", "C 2.13 0.58 1.06", "H 0.54 -0.82 -0.28", "H -0.87 -0.36 0.41", "H -0.95 1.91 1.60", "H 0.38 3.29 3.18", "H 2.82 2.95 3.37", "H 3.94 1.21 2.01", "H 2.61 -0.19 0.45", "Si -1.44 -0.94 -2.80", "Ge 1.46 1.89 -2.59", "Ge -2.34 2.53 -1.05", "Ge -3.07 -1.82 -1.15", "Ge 3.18 -2.87 -1.14", "Si -2.69 0.39 -4.27", "Ge 0.12 3.16 -4.19", "Si 4.18 -1.18 -2.62"]}, "run_times": ["the ground state of a slab in VASP, in PBEsol and then r²SCAN, with its answer to a field (86 atoms): 786 s on 16 vCPUs (AMD EPYC).", "the ground state of a slab in VASP, in PBEsol and then r²SCAN and then HSE06 (86 atoms): 2,110 s on 16 vCPUs (AMD EPYC).", "a core hole of a slab in VASP, in PBEsol and then r²SCAN, 4 runs (86 atoms): 337 to 695 s each on 16 vCPUs (AMD EPYC).", "a core hole of a slab in VASP, in PBEsol and then r²SCAN and then HSE06, 4 runs (86 atoms): 630 to 1,308 s each on 16 vCPUs (AMD EPYC, Intel Xeon)."]}